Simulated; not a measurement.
{"formula": "ZrAuGa", "space_group": "P-6m2", "property": "surface energy and work function", "of": {"face": "(0 0 0 1)", "terminations": ["Au, with Ga at 0.52 Å beneath it as cut", "Zr, with Au at 1.44 Å beneath it as cut"]}, "method": {"name": "r²SCAN on a slab", "program": "dft", "known_error": "In our r²SCAN tests, work functions were 0.2 eV too low on average and up to 0.7 (37 faces of 16 crystals), and five elements' mean surface energies within 21% of measurement; compounds' are untested."}, "notes": ["The surface stress is rough: in our test on one face of a metal, it went from 0.8 to 1.9 N/m with the mesh and the thickness.", "The cut breaks 18.4 Zr–Au (2.89 Å), 18.4 Zr–Ga (3.18 Å), 6.1 Au–Au (2.88 Å) and 6.1 Zr–Zr (3.40 Å) bonds per nm², for the two new faces together.", "The slab's two sides differ, so its energy and stress are their means, and any pair of numbers is in the order of the terminations.", "The slab is bare and stoichiometric. A learned potential (PET-OMat) chose its cut and starting positions, from which r²SCAN relaxed it, with its middle held. A reconstruction may have been missed, and no other thickness was tried.", "The values leave out spin–orbit coupling."], "caution": "The crystal's structure or ground state is in some doubt; see the notes after the results.", "structure": {"cell": {"a": 4.344, "c": 6.795}, "sites": [["Zr", "1a", 0, 0, 0], ["Zr", "1b", 0, 0, 0.5], ["Au", "2h", "1/3", "2/3", 0.2119], ["Ga", "2i", "2/3", "1/3", 0.2888]], "relaxed_in": "r²SCAN", "starting_structure": "a calculated one from the Materials Project", "slab": {"atoms": 12, "thickness_A": 13.6, "surface_cell": {"a": 4.34, "b": 4.34, "gamma": 120.0}}}, "values": {"mean_surface_energy_J_per_m2": 1.67, "work_function_eV": [4.94, 3.02], "mean_tensile_surface_stress_averaged_over_directions_N_per_m": -1.3, "outer_atoms_move_out_from_slab_middle_A": [{"Au": -0.4}, {"Zr": -0.31}]}, "ground_state": {"method": "r²SCAN", "program": "dft", "energy_above_hull_meV_per_atom": 0, "magnetic_order": "none"}, "notes_on_the_results": {"notes": ["Another cut of this face gives 1.69 J/m².", "The remaining notes are on the crystal's structure and ground state.", "Learned potentials relaxed some other structures of this formula and put them higher, and DFT didn't calculate them, so one may still be lower."]}, "run_times": {"this_property": ["The learned potential PET-OMat, first guess at the structure, which DFT may not use (6 atoms): 15 s on 4 vCPUs (AMD EPYC).", "The learned potential PET-OMat, screening and relaxations of candidate slabs, 4 runs (at most 112 atoms): from 26 s (1 face) to 3.8 min (12 faces) on 16 vCPUs, summing to 6.2 min.", "r²SCAN relaxation in a fixed cell (12 atoms, 81 k-points, cell with vacuum, 5 steps): 25 s on 4 vCPUs (AMD EPYC 9R45).", "r²SCAN relaxation in a fixed cell, 5 runs (cell with vacuum): from 50 s (24 atoms, 54 k-points, 5 steps) to 6.1 min (60 atoms, 25 k-points, 7 steps) on 16 vCPUs (AMD EPYC), summing to 13 min.", "r²SCAN single point, 4 runs: from 17 s (6 atoms, 1,690 k-points) to 2.5 min (6 atoms, 1,820 k-points) on 4 vCPUs, summing to 5.1 min.", "r²SCAN single point, 8 runs: from 41 s (12 atoms, 1,040 k-points) to 4.5 min (60 atoms, 49 k-points, cell with vacuum) on 16 vCPUs (AMD EPYC), summing to 13 min.", "Together these used 9.0 vCPU-hours.", "These runs were for 6 cuts of its faces together."]}}